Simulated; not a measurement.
{"formula": "AgPb2HCl6", "space_group": "P2_1/c", "property": "orbital make-up of the electronic states", "method": {"name": "r²SCAN+rVV10, with Löwdin's projections of the states", "program": "our DFT code", "known_error": "In our tests on 61 crystals, our DFT code and VASP agreed within 0.05 eV on a centre and 1 point on a share nine times in ten, but another choice of orbitals often changes a share by 10 to 60% of itself, and typically moves a centre by 0.1 eV, or by 0.3 for an early metal's d and 0.7 for a metal's p."}, "notes": ["Our DFT code projects the states on free atoms' orbitals, made orthogonal by Löwdin's method, and our own script averages over energy, so counts and shares are approximate.", "A shell's centre is the mean energy of the middle 80% of its filled states, over all its element's atoms, and its marks are the means around their 10% and 90% points. Its count includes its share of the bonds, so a formally empty shell has one too.", "Energies are from the valence-band top, and states are counted down to −12 eV, or −17 for Pb 6s, Pb 6p and Cl 3p. A shell may have gaps between its marks, so its centre is a mean and needn't be a level. Weight in a distant band can pull a mark far out, and the centre too.", "The shares of the highest filled and the lowest empty state are means over any states that are degenerate with them. Those within 0.3 eV can differ, since a flatter band nearby can outweigh that state.", "The rest of the states lies in shells that aren't named, such as most elements' outer s, or in no orbital, as between the atoms. Most metals' empty p shells aren't projected on, so their neighbours' counts and shares take in part of that weight.", "These states are calculated without spin–orbit coupling, which would split Pb 6p.", "The remaining notes are on the crystal's structure and ground state.", "r²SCAN+rVV10 puts Cu's and Ag's filled d levels too high, so such a compound's gap is typically 1 to 2 eV too narrow, and can close.", "With spin–orbit coupling a gap in r²SCAN+rVV10 is usually too narrow, so it needn't be nearer the real one than the gap without."], "caution": "The crystal's structure or ground state is in some doubt; see the notes after the results.", "structure": {"cell": {"a": 7.58, "b": 4.569, "c": 14.528, "beta": 115.1}, "sites": [["Ag", "2a", 0, 0, 0], ["Pb", "4e", 0.2975, 0.1724, 0.8089], ["H", "2d", 0.5, 0, 0.5], ["Cl", "4e", 0.0764, 0.7769, 0.3632], ["Cl", "4e", 0.2987, 0.7016, 0.685], ["Cl", "4e", 0.4019, 0.2217, 0.5447]], "relaxed_in": "r²SCAN+rVV10", "starting_structure": "a calculated one from the Alexandria database"}, "values": {"filled_shells": {"Ag 4d": {"electrons_per_atom": 9.9, "centre_eV": -1.67, "lower_mark_eV": -3.1, "upper_mark_eV": -0.5}, "Pb 6s": {"electrons_per_atom": 2.0, "centre_eV": -6.42, "lower_mark_eV": -7.8, "upper_mark_eV": -1.3}, "Pb 6p": {"electrons_per_atom": 1.2, "centre_eV": null, "lower_mark_eV": null, "upper_mark_eV": -1.7}, "H 1s": {"electrons_per_atom": 0.5, "centre_eV": -6.11, "lower_mark_eV": -6.6, "upper_mark_eV": -5.0}, "Cl 3p": {"electrons_per_atom": 5.5, "centre_eV": -2.35, "lower_mark_eV": -4.5, "upper_mark_eV": -1.0}}, "shares_within_0.3_eV_of_the_valence_band_top_percent": {"Ag 4d": 48, "Cl 3p": 47, "Pb 6p": 2, "Pb 6s": 1, "the rest": 2}, "shares_within_0.3_eV_of_the_conduction_band_bottom_percent": {"Pb 6p": 60, "Cl 3p": 9, "H 1s": 1, "Pb 6s": 1, "the rest": 29}, "shares_of_the_highest_filled_state_percent": {"Cl 3p": 52, "Ag 4d": 45, "Pb 6s": 1, "the rest": 2}, "shares_of_the_lowest_empty_state_percent": {"Pb 6p": 63, "Cl 3p": 8, "H 1s": 1, "Pb 6s": 1, "the rest": 27}}, "ground_state": {"method": "r²SCAN+rVV10", "program": "our DFT code", "energy_above_hull_meV_per_atom": 43, "magnetic_order": "none"}, "notes_on_the_results": {"notes": ["Part of Pb 6p lies far down, among the s bands, which pull its lower mark down to −14.8 eV, and can pull its centre too, which comes out at −4.90 eV, so neither is given as a value.", "The remaining notes are on the crystal's structure and ground state.", "The crystal's relaxation moved far from the starting structure."]}, "run_times": {"this_property": ["Our DFT code, r²SCAN+rVV10 single point with density of states (20 atoms, 72 k-points, 480-point k-mesh for the density of states): 87 s on 16 vCPUs (Intel Xeon)."]}}